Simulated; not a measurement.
{"formula": "Ba2AuGe3", "space_group": "Fmmm", "property": "Mössbauer parameters", "of": {"nucleus": "197Au"}, "method": {"name": "r²SCAN", "program": "dft", "known_error": "Those of linear gold(I) were 11 to 38% too small, and those of square-planar gold(III) up to 1.9 mm/s off, most of all where the measured one is near zero."}, "notes": ["Spin–orbit coupling is left out, which can move the gradients at and beside Au. In our tests it moved some heavy elements' by next to nothing, and Bi's in Bi₂Se₃ by over half.", "The line was fitted to shifts from −1.47 to +2.45 mm/s, so one outside that range may be further off."], "structure": {"cell": {"a": 8.826, "b": 9.942, "c": 15.248}, "sites": [["Ba", "8f", 0.25, 0.25, 0.25], ["Ba", "8h", 0, 0.2469, 0], ["Au", "8i", 0, 0, 0.3335], ["Ge", "8i", 0, 0, 0.1643], ["Ge", "16n", 0.2482, 0, 0.0822]], "relaxed_in": "r²SCAN", "starting_structure": "a calculated one, made by putting other elements into a structure from the Materials Project or the Crystallography Open Database and relaxing it with the learned potential PET-OMat"}, "values": {"sites": {"Au": {"isomer_shift_mm_per_s": null, "quadrupole_splitting_mm_per_s": 3.64, "Vzz_1e21_V_per_m2": 34.3, "asymmetry": 0.04, "Vzz_axis": "along b"}}}, "ground_state": {"method": "r²SCAN", "program": "dft", "energy_above_hull_meV_per_atom": 0, "magnetic_order": "none"}, "notes_on_the_results": {"notes": ["The parameters are for atoms at rest. Velocities are for the γ ray of 77.3 keV. The splitting has the sign of eQVzz, for the ground level's tabulated quadrupole moment Q of +547 mb (Stone, IAEA, INDC(NDS)-0833, 2021).", "At Au the isomer shift comes out as +3.54 mm/s.", "By Löwdin's projections in the DFT code, Au's d orbitals hold 9.62 electrons, and dxy + dx²−y² − (dxz + dyz)/2 − dz² is −0.05, with z along the axis of Vzz. These counts move charge from anions to cations, so they compare only between sites with like neighbours, and to about 0.03 electron. A positive imbalance makes Vzz more positive, but uneven p orbitals, which aren't counted, often outweigh it.", "The isomer shift is against a source in Pt, from the density at the nucleus by a straight line that is fitted to the measured shifts of 12 sites. It misses those by nearly a fifth of their range, so the shift isn't given as a value."]}, "run_times": {"this_property": ["r²SCAN single point with electric field gradients (12 atoms, 600 k-points): 2.3 min on 4 vCPUs (Intel Xeon).", "r²SCAN single point with electric field gradients on a coarser k-mesh as a check (12 atoms, 288 k-points): 45 s on 4 vCPUs (Intel Xeon).", "r²SCAN single point (12 atoms, 288 k-points): 19 s on 16 vCPUs (AMD EPYC).", "Together these used 17 vCPU-minutes."]}}